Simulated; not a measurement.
{"formula": "LaAg8Al4", "space_group": "I4/mmm", "property": "surface energy and work function", "of": {"face": "(1 0 1)", "terminations": ["LaAg2Al2, with Ag at 1.30 Å beneath it as cut", "Ag, with Ag at 0.31 Å and Ag2Al2 at 1.03 Å beneath it as cut"]}, "method": {"name": "r²SCAN on a slab", "program": "dft", "known_error": "In our r²SCAN tests, work functions were 0.2 eV too low on average and up to 0.7 (37 faces of 16 crystals), and five elements' mean surface energies within 21% of measurement; compounds' are untested."}, "notes": ["The surface stress is rough: in our test on one face of a metal, it went from 0.8 to 1.9 N/m with the mesh and the thickness.", "The cut breaks 19.8 Ag–Ag (2.93 to 3.37 Å), 15.8 Ag–Al (2.71 to 2.85 Å), 9.9 La–Ag (3.24 to 3.38 Å), 4.0 Al–Al (2.68 Å) and 4.0 La–Al (3.57 Å) bonds per nm², for the two new faces together.", "The slab's two sides differ, so its energy and stress are their means, and any pair of numbers is in the order of the terminations.", "The slab is bare and stoichiometric. A learned potential (PET-OMat) chose its cut and starting positions, from which r²SCAN relaxed it, with its middle held. A reconstruction may have been missed, and no other thickness was tried."], "structure": {"cell": {"a": 9.363, "c": 5.366}, "sites": [["La", "2a", 0, 0, 0], ["Ag", "8i", 0.3465, 0, 0], ["Ag", "8j", 0.2796, 0.5, 0], ["Al", "8f", 0.25, 0.25, 0.25]], "relaxed_in": "r²SCAN", "starting_structure": "a calculated one from the Open Quantum Materials Database", "slab": {"atoms": 39, "thickness_A": 14.0, "surface_cell": {"a": 7.14, "b": 7.14, "gamma": 81.9}}}, "values": {"mean_surface_energy_J_per_m2": 1.1, "work_function_eV": [3.71, 4.25], "mean_tensile_surface_stress_averaged_over_directions_N_per_m": 0.9, "outer_atoms_move_out_from_slab_middle_A": [{"Ag": -0.19, "La": -0.03, "Al": 0.01}, {"Ag": -0.26}]}, "ground_state": {"method": "r²SCAN", "program": "dft", "energy_above_hull_meV_per_atom": 0, "magnetic_order": "none"}, "notes_on_the_results": {"notes": ["Another cut of this face gives 1.11 J/m², as the mean of its two sides."]}, "run_times": {"this_property": ["The learned potential PET-OMat, first guess at the structure, which DFT may not use (13 atoms): 8 s on 4 vCPUs (AMD EPYC).", "The learned potential PET-OMat, screening and relaxations of candidate slabs, 3 runs (at most 112 atoms): from 58 s (1 face) to 4.0 min (12 faces) on 16 vCPUs, summing to 6.1 min.", "r²SCAN relaxation in a fixed cell, 2 runs (cell with vacuum): 39 s (39 atoms, 28 k-points, 5 steps) and 4.0 min (78 atoms, 16 k-points, 6 steps) on 16 vCPUs (AMD EPYC).", "r²SCAN relaxation in a fixed cell (39 atoms, 36 k-points, cell with vacuum, 4 steps): 5 s on one H100 GPU.", "r²SCAN single point (39 atoms, 66 k-points, cell with vacuum): 4 s on one H100 GPU.", "r²SCAN single point, 2 runs (13 atoms): 2.6 min (924 k-points) and 3.3 min (896 k-points) on 4 vCPUs (Intel Xeon).", "r²SCAN single point, 4 runs: from 36 s (13 atoms, 1,210 k-points) to 3.1 min (26 atoms, 504 k-points) on 16 vCPUs, summing to 7.9 min.", "r²SCAN relaxation in a fixed cell, 4 runs (cell with vacuum): from 27 s (26 atoms, 49 k-points, 5 steps) to 2.2 min (78 atoms, 18 k-points, 4 steps) on 16 vCPUs (AMD EPYC), summing to 3.7 min.", "r²SCAN single point, 6 runs: from 54 s (26 atoms, 121 k-points, cell with vacuum) to 5.3 min (78 atoms, 32 k-points, cell with vacuum) on 16 vCPUs, summing to 13 min.", "Together these used 9.9 vCPU-hours and 10 s of an H100.", "These runs were for 7 cuts of its faces together."]}}